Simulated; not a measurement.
{"material": "amorphous SiO₂/largely crystalline HfO₂ with an oxide layer of 50% Mg and 50% V, at 3.6×10¹⁴ cations/cm²", "family": "thinner and thicker dipole layers between amorphous silica and largely crystalline hafnia", "design": {"dopant": "V", "codopant": "Mg", "share": 50, "cations": 4}, "added_cations_1e14_per_cm2": {"Mg": 1.81, "V": 1.81}, "method": "Learned potentials made this structure. NEP89 quenched the two films, and PET-MAD relaxed them, and then, with every mass set to 25 u, melted the middle of the stack at 5000 K, held it at 3200 K for 4.5 ps, cooled it to 1400 K in 9 ps and then to 100 K, and relaxed it. r²SCAN at 500 eV (PAW, Γ point, dipole correction) then relaxed it for up to 12 steps, towards 0.12 eV/Å. Atoms tagged 0 stayed where the potentials put them, and those tagged 2 moved as one body. The undoped stacks' and crystalline oxides' values were calculated beforehand in the DFT code, with the same PAW files. A threshold shift is the vacuum step of a blank, which is the same stack with a layer of HfO₂, less this stack's. The blank's layer has as many cations as this one. What HSE06 adds to the blank is taken from a blank with eight. No cell was tested for whether bonds still join the silica to the hafnia.", "check_against_measurements": "At this dose the method failed its check. With La, Al and Y, mean shifts from the blank were 0.165 V off, where predicting no shift gives 0.166, though the three came out in the measured order. From the stack with no layer, which wasn't the check's zero, they were 0.05 V off. The measured values were interpolated or scaled from other doses, and the other elements and quantities are unchecked at this one. Measured with Mg alone, in other stacks: −0.2 V (Ritzenthaler et al., ICICDT 2015) and −0.5 V (Sato et al., VLSI Symposium 2008), both at unknown doses. No measured shift was compared for V.", "limits": "There is no silicon channel, gate metal or fixed charge, and the layer was put at the interface by hand. The potentials have no explicit long-range electrostatics. PET-MAD's energies favour large dipoles more than r²SCAN's do, so it probably exaggerates differences between layers. The slab's free faces can set its gap. The melt's height is fixed by an assumed volume for each oxide, which the added thickness mostly repeats.", "note": "This is one small glass. Its step scatters from glass to glass by 0.6 to 1.2 V, depending on the layer, so only the mean of many is a prediction. A state's shares are as the DFT code divides it among the atoms, and another division would give other shares.", "zero_of_the_shifts": "The blank only adds HfO₂ to HfO₂, which should shift nothing, yet its vacuum step lies 0.21 ± 0.05 V from that of the stack with no layer, for an unknown cause. So the zero of these shifts is unsure by about that much, and those from the blank were mostly more negative than the measured ones. This layer's mean shift is negative from the blank and positive from the stack with no layer, so the calculation doesn't show which way it moves a threshold.", "threshold_shift_of_all_cells_V": {"mean": -0.188, "standard_error": 0.069, "cells": 125, "mean_from_the_stack_with_no_layer": 0.022}, "r2SCAN": {"vacuum_step_hafnia_less_silica_eV": -1.749, "slab_gap_eV": 2.408, "highest_filled_state_shares": {"O": 0.95, "Si": 0.04, "Hf": 0.0, "Mg": 0.01, "V": 0.0}, "lowest_empty_state_shares": {"O": 0.23, "Si": 0.01, "Hf": 0.02, "Mg": 0.01, "V": 0.74}, "threshold_shift_V": 0.088, "largest_force_left_eV_per_angstrom": 0.076, "dopants": {"Mg": {"effective_coordination_number": 3.77, "oxygen_bond_angstrom": 2.008, "share_of_its_oxygens_on_Si": 0.5, "share_of_its_oxygens_on_Hf": 0.5}, "V": {"effective_coordination_number": 3.88, "oxygen_bond_angstrom": 1.728, "share_of_its_oxygens_on_Si": 0.22, "share_of_its_oxygens_on_Hf": 0.56}}, "Si_O_Si_bridges": 41, "oxygens_on_one_Si": 15, "O_O_bonds": 0}, "structure_from_the_learned_potentials": {"cell_angstrom": [10.5, 10.5, 28.0], "elements": "O Si O O O O Si O O O Si O O O Si O O Si O Si O Si O O O Si O Si Si O Si Si O O O O Si O O O O O Si O O O O O Si Si Si Si O O O O O O O O Si O O Si Si Si O O Si O Si O O Hf O Hf Hf Hf Hf O Hf O Hf Hf O O Hf O Hf O Hf O Hf O O Hf O O O Hf O Hf O O O O O O O O O O Hf O O O O O O O O O O O Hf Hf Hf O Hf O O Hf O O O O Hf O Hf O Hf O O O O O O O O O Mg O V V Mg", "tags": "01010000100110100100010101110100001000111101111011010101101111101001001111221122122112121211222211111221222112212122211112221221111212111222212111111111111", "positions_angstrom": [[2.121, 7.28, 5.337], [6.227, 9.338, 9.916], [10.264, 1.556, 8.072], [7.71, 9.292, 13.109], [2.691, 8.242, 7.826], [8.355, 8.876, 6.892], [4.831, 10.38, 6.221], [0.05, 10.174, 6.111], [5.427, 1.625, 12.249], [6.27, 8.581, 8.459], [0.687, 0.964, 6.848], [0.732, 0.517, 12.42], [1.47, 2.351, 9.871], [10.127, 7.461, 5.708], [0.473, 9.415, 12.94], [0.096, 8.623, 8.124], [5.405, 4.219, 6.487], [4.961, 4.722, 10.078], [1.073, 3.748, 7.677], [0.381, 2.865, 8.831], [3.674, 9.359, 5.642], [10.297, 1.73, 13.084], [3.021, 3.514, 5.814], [7.954, 6.998, 11.943], [0.8, 4.905, 5.353], [5.589, 6.32, 14.575], [6.665, 5.505, 13.65], [6.223, 8.442, 18.773], [0.868, 6.426, 5.921], [5.389, 3.14, 10.144], [1.425, 3.586, 6.101], [3.498, 0.993, 8.443], [4.831, 1.484, 5.746], [4.603, 10.494, 7.813], [6.217, 0.505, 9.92], [6.742, 6.724, 6.73], [9.913, 8.779, 6.662], [4.023, 2.496, 8.045], [3.734, 1.019, 10.098], [0.773, 5.195, 11.315], [10.053, 9.657, 14.283], [8.508, 4.595, 11.762], [6.857, 8.356, 6.973], [3.334, 4.895, 10.272], [3.02, 6.617, 12.05], [9.766, 3.769, 9.627], [5.941, 5.399, 11.189], [1.055, 6.288, 7.539], [2.179, 5.917, 10.878], [7.255, 5.575, 12.128], [1.317, 7.613, 8.429], [8.352, 8.529, 11.826], [0.813, 2.128, 5.698], [9.97, 8.738, 11.845], [2.126, 0.716, 7.591], [6.306, 6.667, 16.029], [10.45, 2.925, 12.06], [6.137, 9.443, 5.977], [8.801, 1.174, 13.24], [1.648, 7.15, 9.927], [5.272, 1.6, 10.626], [7.731, 0.092, 15.394], [5.006, 7.642, 13.826], [5.452, 5.758, 7.1], [8.525, 10.291, 14.078], [3.242, 7.932, 6.309], [4.287, 6.706, 6.493], [5.037, 8.797, 10.903], [4.372, 2.923, 6.502], [5.309, 5.519, 8.707], [9.977, 4.196, 11.177], [7.734, 9.078, 10.465], [6.04, 1.604, 17.083], [7.797, 5.777, 17.272], [2.581, 3.4, 20.642], [4.332, 4.814, 21.128], [4.427, 5.758, 17.245], [9.603, 3.123, 18.566], [4.331, 10.061, 21.141], [6.086, 5.926, 20.848], [7.62, 0.334, 17.333], [9.58, 3.396, 20.646], [0.831, 4.811, 21.128], [2.673, 8.438, 18.523], [2.792, 4.4, 16.977], [2.581, 0.674, 20.845], [9.606, 8.41, 18.539], [4.33, 8.687, 22.613], [0.884, 0.558, 17.412], [7.828, 3.438, 22.6], [4.27, 0.528, 17.291], [3.414, 0.07, 12.629], [9.582, 2.145, 22.23], [2.581, 8.648, 20.658], [4.328, 3.442, 22.599], [0.832, 10.059, 21.141], [0.859, 4.751, 15.353], [9.566, 6.934, 17.062], [0.844, 1.987, 18.871], [0.886, 5.838, 17.309], [8.857, 3.774, 14.583], [7.833, 4.812, 21.131], [0.831, 6.246, 22.659], [7.743, 9.633, 19.087], [4.332, 1.003, 22.658], [6.079, 3.401, 20.644], [6.079, 8.649, 20.658], [0.858, 4.564, 18.893], [7.897, 4.572, 19.0], [0.832, 1.002, 22.66], [0.834, 3.44, 22.599], [9.589, 9.935, 17.255], [2.582, 7.393, 22.237], [6.148, 4.472, 17.149], [7.837, 6.245, 22.662], [9.581, 0.668, 20.85], [6.084, 0.674, 20.848], [0.856, 7.322, 18.751], [9.476, 4.473, 17.029], [4.834, 7.46, 18.519], [0.881, 9.783, 19.024], [9.583, 5.924, 20.843], [9.58, 8.645, 20.656], [4.332, 6.247, 22.657], [6.122, 3.062, 18.55], [7.83, 10.059, 21.143], [6.082, 2.15, 22.228], [0.496, 2.17, 14.478], [2.632, 3.126, 18.536], [7.945, 1.96, 18.653], [4.327, 2.037, 18.769], [2.582, 2.15, 22.227], [4.088, 9.92, 19.046], [2.58, 5.926, 20.843], [4.328, 5.401, 15.108], [2.5, 9.736, 16.995], [3.791, 8.368, 12.475], [7.832, 1.0, 22.663], [9.583, 7.392, 22.237], [0.832, 8.687, 22.613], [6.083, 7.395, 22.239], [4.324, 4.608, 18.991], [7.827, 8.686, 22.615], [4.521, 0.698, 15.08], [2.562, 1.733, 16.982], [1.846, 8.682, 13.121], [7.474, 7.329, 18.543], [3.158, 2.628, 13.581], [6.002, 9.509, 17.476], [2.682, 6.89, 17.127], [2.786, 4.102, 14.965], [9.943, 2.046, 16.768], [10.131, 3.448, 15.454], [4.191, 1.276, 13.539], [2.162, 1.445, 11.342]]}, "structure_after_r2SCAN": {"cell_angstrom": [10.5, 10.5, 28.0], "elements": "O Si O O O O Si O O O Si O O O Si O O Si O Si O Si O O O Si O Si Si O Si Si O O O O Si O O O O O Si O O O O O Si Si Si Si O O O O O O O O Si O O Si Si Si O O Si O Si O O Hf O Hf Hf Hf Hf O Hf O Hf Hf O O Hf O Hf O Hf O Hf O O Hf O O O Hf O Hf O O O O O O O O O O Hf O O O O O O O O O O O Hf Hf Hf O Hf O O Hf O O O O Hf O Hf O Hf O O O O O O O O O Mg O V V Mg", "tags": "01010000100110100100010101110100001000111101111011010101101111101001001111221122122112121211222211111221222112212122211112221221111212111222212111111111111", "positions_angstrom": [[2.121, 7.28, 5.337], [6.239, 9.366, 9.896], [10.264, 1.556, 8.072], [7.708, 9.263, 13.073], [2.691, 8.242, 7.826], [8.355, 8.876, 6.892], [4.831, 10.38, 6.221], [0.05, 10.174, 6.111], [5.428, 1.604, 12.23], [6.27, 8.581, 8.459], [0.687, 0.964, 6.848], [0.699, 0.506, 12.381], [1.466, 2.347, 9.87], [10.127, 7.461, 5.708], [0.462, 9.41, 12.918], [0.096, 8.623, 8.124], [5.405, 4.219, 6.487], [4.949, 4.725, 10.07], [1.073, 3.748, 7.677], [0.381, 2.865, 8.831], [3.674, 9.359, 5.642], [10.273, 1.722, 13.047], [3.021, 3.514, 5.814], [7.952, 7.003, 11.835], [0.8, 4.905, 5.353], [5.614, 6.369, 14.537], [6.694, 5.567, 13.618], [6.245, 8.452, 18.72], [0.868, 6.426, 5.921], [5.368, 3.143, 10.142], [1.425, 3.586, 6.101], [3.498, 0.993, 8.443], [4.831, 1.484, 5.746], [4.603, 10.494, 7.813], [6.224, 0.531, 9.882], [6.742, 6.724, 6.73], [9.913, 8.779, 6.662], [4.023, 2.496, 8.045], [3.733, 1.011, 10.094], [0.781, 5.2, 11.322], [10.033, 9.656, 14.252], [8.512, 4.601, 11.749], [6.857, 8.356, 6.973], [3.327, 4.91, 10.277], [3.028, 6.655, 12.036], [9.775, 3.782, 9.616], [5.927, 5.388, 11.188], [1.055, 6.288, 7.539], [2.179, 5.934, 10.878], [7.26, 5.588, 12.085], [1.317, 7.613, 8.429], [8.359, 8.533, 11.775], [0.813, 2.128, 5.698], [9.978, 8.72, 11.818], [2.126, 0.716, 7.591], [6.336, 6.709, 15.986], [10.436, 2.927, 12.041], [6.137, 9.443, 5.977], [8.78, 1.168, 13.206], [1.64, 7.164, 9.932], [5.27, 1.602, 10.606], [7.718, 0.085, 15.352], [5.013, 7.695, 13.807], [5.452, 5.758, 7.1], [8.506, 10.28, 14.034], [3.242, 7.932, 6.309], [4.287, 6.706, 6.493], [5.05, 8.839, 10.894], [4.372, 2.923, 6.502], [5.309, 5.519, 8.707], [9.98, 4.208, 11.165], [7.757, 9.135, 10.43], [6.061, 1.63, 17.023], [7.824, 5.805, 17.211], [2.606, 3.402, 20.577], [4.357, 4.816, 21.063], [4.448, 5.78, 17.2], [9.624, 3.147, 18.5], [4.356, 10.063, 21.076], [6.111, 5.928, 20.783], [7.636, 0.352, 17.283], [9.605, 3.398, 20.581], [0.856, 4.813, 21.063], [2.687, 8.458, 18.454], [2.825, 4.426, 16.916], [2.606, 0.676, 20.78], [9.628, 8.423, 18.474], [4.355, 8.689, 22.548], [0.902, 0.584, 17.358], [7.852, 3.44, 22.536], [4.293, 0.555, 17.25], [3.372, 0.102, 12.612], [9.607, 2.147, 22.165], [2.606, 8.65, 20.593], [4.353, 3.444, 22.534], [0.858, 10.061, 21.076], [0.881, 4.764, 15.287], [9.59, 6.961, 17.001], [0.858, 1.996, 18.819], [0.911, 5.863, 17.238], [8.863, 3.795, 14.52], [7.858, 4.814, 21.066], [0.856, 6.248, 22.594], [7.772, 9.641, 19.027], [4.357, 1.005, 22.593], [6.104, 3.403, 20.579], [6.104, 8.651, 20.593], [0.88, 4.581, 18.818], [7.931, 4.589, 18.931], [0.857, 1.004, 22.595], [0.859, 3.442, 22.534], [9.609, 9.964, 17.212], [2.607, 7.395, 22.172], [6.173, 4.506, 17.102], [7.862, 6.247, 22.597], [9.606, 0.67, 20.785], [6.109, 0.676, 20.783], [0.877, 7.333, 18.682], [9.498, 4.496, 16.952], [4.863, 7.475, 18.464], [0.908, 9.789, 18.957], [9.608, 5.926, 20.779], [9.605, 8.647, 20.592], [4.356, 6.249, 22.592], [6.149, 3.079, 18.484], [7.855, 10.061, 21.078], [6.107, 2.152, 22.164], [0.485, 2.156, 14.441], [2.653, 3.145, 18.471], [7.972, 1.975, 18.596], [4.352, 2.058, 18.714], [2.607, 2.152, 22.162], [4.11, 9.928, 18.984], [2.605, 5.928, 20.778], [4.36, 5.442, 15.059], [2.513, 9.752, 16.934], [3.792, 8.405, 12.458], [7.857, 1.002, 22.598], [9.608, 7.394, 22.172], [0.857, 8.689, 22.548], [6.108, 7.397, 22.174], [4.343, 4.618, 18.931], [7.852, 8.688, 22.55], [4.551, 0.673, 15.038], [2.585, 1.755, 16.934], [1.843, 8.695, 13.125], [7.499, 7.344, 18.489], [3.202, 2.66, 13.588], [6.025, 9.529, 17.434], [2.705, 6.916, 17.073], [2.812, 4.163, 14.905], [9.958, 2.078, 16.708], [10.143, 3.47, 15.388], [4.194, 1.286, 13.521], [2.15, 1.4, 11.32]]}, "run_times": ["melt and quench of 2 cells with the learned potential PET-MAD, 64 runs (155 atoms): 1,816 to 5,618 s each on 4 vCPUs (AMD EPYC, Intel Xeon).", "r²SCAN relaxation, 128 runs (155 atoms): 90 to 798 s each on 16 vCPUs (AMD EPYC, Intel Xeon).", "HSE06 single point, 4 runs (155 atoms): 434 to 780 s each on 16 vCPUs (AMD EPYC)."]}